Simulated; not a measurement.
{"formula": "LiBiSnCl6", "space_group": "P-31c", "property": "relaxed structure and formation energy", "method": {"name": "r²SCAN+rVV10", "program": "dft"}, "notes": ["A learned potential took the relaxation's first steps, and DFT finished it. No distortion of lower symmetry was looked for, except any that an order of spins or orbitals brings, so the crystal may be unstable against one.", "The values with spin–orbit coupling rest on a further run, with no atom moved. All the others leave it out. In our tests on four compounds of Pb, formation energies lay 0.12 eV per atom below measured enthalpies on average without the coupling, and 0.03 below with it.", "The hull is built from a list of measured and predicted phases of these elements, in the same method. Most of those were relaxed by a learned potential and then loosely by DFT, which in a few left the potential's cell as it was.", "Without spin–orbit coupling, which lowers free atoms of Tl, Pb, Bi and Po, the cohesive energy is too high.", "Through its 6 Cl, Li shares edges with 3 Bi, and corners with 6 Sn. Through its 6 Cl, Bi shares edges with 3 Li, and corners with 6 Sn. Through its 6 Cl, Sn shares corners with 6 Li and 6 Bi.", "The formation energy is relative to bcc Li, rhombohedral Bi, grey Sn and Cl₂ molecules.", "Our list of phases has no other structure of this formula, so none was compared.", "Without spin–orbit coupling, the gap in r²SCAN+rVV10 of a compound of Pb, Bi or Po can be far wider than the real one, as it is in PbTe and Bi₂Te₃.", "With spin–orbit coupling a gap in r²SCAN+rVV10 is usually too narrow, so it needn't be nearer the real one than the gap without."], "values": {"formation_energy_eV_per_atom": -1.398, "energy_above_hull_meV_per_atom": 27, "cohesive_energy_eV_per_atom": 3.12, "band_gap_eV": 2.88, "gap_is_direct": true, "least_direct_gap_eV": 2.88, "density_g_per_cm3": 3.8, "volume_Å3_per_atom": 26.55, "magnetic_order": "none", "formation_energy_with_spin_orbit_eV_per_atom": -1.346, "band_gap_with_spin_orbit_eV": 1.85, "least_direct_gap_with_spin_orbit_eV": 1.85, "dimensions_of_bonding": 3, "is_polar": false, "nearest_neighbours_Å": {"Li–Cl": 2.57, "Bi–Cl": 2.71, "Sn–Cl": 2.84}, "neighbours": {"Li": "6 Cl at 2.57 Å [LiCl₆ octahedron]", "Bi": "6 Cl at 2.71 Å [BiCl₆ octahedron, angles 83 to 93°]", "Sn": "6 Cl at 2.84 Å [SnCl₆ octahedron]", "Cl": "1 Li at 2.57 Å, 1 Bi at 2.71 Å and 1 Sn at 2.84 Å"}, "shortest_distances_of_other_pairs_Å": {"Li–Bi": 3.86}, "lowest_mixture_of_other_formulas": [{"formula": "BiCl3", "space_group": "Cmc2_1", "share_of_atoms": 0.444, "formation_energy_eV_per_atom": -1.23, "structure_is_from": "our own calculations"}, {"formula": "SnCl2", "space_group": "Pnma", "share_of_atoms": 0.333, "formation_energy_eV_per_atom": -1.218, "structure_is_from": "the Materials Project"}, {"formula": "LiCl", "space_group": "Fm-3m", "share_of_atoms": 0.222, "formation_energy_eV_per_atom": -2.126, "structure_is_from": "the Materials Project"}], "energy_above_that_mixture_meV_per_atom": 27}, "structure": {"cell": {"a": 6.694, "c": 12.317}, "sites": [["Li", "2c", "1/3", "2/3", 0.25], ["Bi", "2d", "2/3", "1/3", 0.25], ["Sn", "2b", 0, 0, 0], ["Cl", "12i", 0.0176, 0.3603, 0.1284]], "relaxed_in": "r²SCAN+rVV10", "before_relaxation": {"source": "a calculated one from the Alexandria database", "space_group": "P-31c", "cell": {"a": 6.8, "c": 12.584}, "sites": [["Li", "2c", "1/3", "2/3", 0.25], ["Bi", "2d", "2/3", "1/3", 0.25], ["Sn", "2b", 0, 0, 0], ["Cl", "12i", 0.0132, 0.3554, 0.1303]]}}, "notes_on_the_results": {"notes": ["No moments survive from a start with parallel spins.", "The band gap is direct, at Γ."], "on_the_method": {"known_error": "On compounds with a large volume per atom in our tests, it missed measured formation enthalpies by 0.06 eV per atom and volumes by 1.7% on average. Its competing phases and elements may have used any of our builds. Put on one zero, their energies agreed within 0.13 meV per atom in nine of ten, but about one magnetic run in fifty ended in another state."}}, "run_times": {"relaxation_and_ground_state": ["The learned potential PET-MAD, first guess at the structure, which DFT may not use (18 atoms): 11 s on 4 vCPUs (Intel Xeon).", "r²SCAN+rVV10 single point, 2 runs (18 atoms): 8 s (18 k-points) and 26 s (32 k-points, spin-polarised) on 4 vCPUs (Intel Xeon).", "r²SCAN+rVV10 single point (18 atoms, 108 k-points): 3 s on 16 vCPUs (AMD EPYC).", "r²SCAN+rVV10 relaxation (18 atoms, 32 k-points, 7 steps): 11 s on 16 vCPUs (Intel Xeon).", "r²SCAN+rVV10 single point with band energies, 3 runs (18 atoms, 32 k-points): from 6 s (bands at 29 k-points) to 9 s (bands at 24 k-points) on 16 vCPUs (Intel Xeon), summing to 22 s.", "r²SCAN+rVV10+SOC single point with band energies, 2 runs (18 atoms, 18 k-points): 6 s (with a search for the band edges over many further k-points) and 17 s (bands at 9 k-points) on 16 vCPUs.", "Together these used 19 vCPU-minutes."]}}